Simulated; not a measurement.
{"formula": "Au5ZnIn", "space_group": "Cmcm", "property": "relaxed structure and formation energy", "method": {"name": "r²SCAN", "program": "dft", "known_error": "On alloys and other crystals with few anions or none in our tests, it missed measured formation enthalpies by 0.05 eV per atom and volumes by 1.5% on average. Its competing phases and elements may have used any of our builds. Put on one zero, their energies agreed within 0.13 meV per atom in nine of ten, but about one magnetic run in fifty ended in another state."}, "notes": ["A learned potential took the relaxation's first steps, and DFT finished it. No distortion of lower symmetry was looked for, except any that an order of spins or orbitals brings, so the crystal may be unstable against one.", "The values with spin–orbit coupling rest on a further run, with no atom moved. All the others leave it out.", "The hull is built from a list of measured and predicted phases of these elements, in the same method. Most of those were relaxed by a learned potential and then loosely by DFT, which in a few left the potential's cell as it was.", "In our tests the cohesive energies of 22 transition metals missed by 0.4 eV per atom on average, and a compound carries its elements' errors in proportion.", "The states at the Fermi level are averaged over about 0.1 eV.", "A label such as Au1 counts that element's sites, in the structure's order.", "The formation energy is relative to fcc Au, hcp Zn and tetragonal In.", "Our list of phases has no other structure of this formula, so none was compared."], "values": {"formation_energy_eV_per_atom": -0.143, "energy_above_hull_meV_per_atom": 23, "cohesive_energy_eV_per_atom": 3.14, "band_gap_eV": 0.0, "states_at_fermi_level_per_eV_per_atom": 0.25, "unenhanced_sommerfeld_coefficient_mJ_per_K2_per_mol_of_atoms": 0.6, "density_g_per_cm3": 15.24, "volume_Å3_per_atom": 18.14, "magnetic_order": "none", "formation_energy_with_spin_orbit_eV_per_atom": -0.144, "band_gap_with_spin_orbit_eV": 0.0, "states_at_fermi_level_with_spin_orbit_per_eV_per_atom": 0.26, "dimensions_of_bonding": 3, "is_polar": false, "nearest_neighbours_Å": {"Au–Zn": 2.64, "Au–In": 2.72}, "neighbours": {"Au1": "2 Zn at 2.69 Å, 1 In at 2.72 Å and 8 Au (4 at 2.85 and 4 at 3.01 Å)", "Au2": "2 Zn at 2.64 and 3.02 Å, 8 Au at 2.82 to 3.36 Å and 2 In at 2.83 and 3.03 Å", "Zn": "10 Au (4 at 2.64, 2 at 2.69 and 4 at 3.02 Å)", "In": "9 Au (1 at 2.72, 4 at 2.83 and 4 at 3.03 Å)"}, "shortest_distances_of_other_pairs_Å": {"Zn–In": 3.47}, "lowest_mixture_of_other_formulas": [{"formula": "Au3Zn", "space_group": "Cmce", "share_of_atoms": 0.571, "formation_energy_eV_per_atom": -0.149, "structure_is_from": "the Materials Project"}, {"formula": "Au10In3", "space_group": "P6_3/m", "share_of_atoms": 0.265, "formation_energy_eV_per_atom": -0.131, "structure_is_from": "the Materials Project"}, {"formula": "AuIn", "space_group": "Cmcm", "share_of_atoms": 0.163, "formation_energy_eV_per_atom": -0.28, "structure_is_from": "our own calculations"}], "energy_above_that_mixture_meV_per_atom": 23}, "structure": {"cell": {"a": 7.346, "b": 6.535, "c": 10.578}, "sites": [["Au", "4c", 0, 0.073, 0.25], ["Au", "16h", 0.1972, 0.3665, 0.106], ["Zn", "4a", 0, 0, 0], ["In", "4c", 0, 0.6564, 0.25]], "relaxed_in": "r²SCAN", "before_relaxation": {"source": "a calculated one from the Alexandria database", "space_group": "Cmcm", "cell": {"a": 7.385, "b": 6.429, "c": 11.069}, "sites": [["Au", "4c", 0, 0.0722, 0.25], ["Au", "16h", 0.1988, 0.364, 0.1051], ["Zn", "4a", 0, 0, 0], ["In", "4c", 0, 0.6493, 0.25]]}}, "notes_on_the_results": {"notes": ["The relaxed crystal is itself among the listed phases, one from Alexandria.", "No lower state came from starting with parallel spins."]}, "run_times": {"relaxation_and_ground_state": ["The learned potential PET-MAD, first guess at the structure, which DFT may not use (14 atoms): 14 s on 4 vCPUs (Intel Xeon).", "r²SCAN single point, 2 runs (14 atoms): 22 s (144 k-points, light settings) and 24 s (48 k-points, spin-polarised) on 4 vCPUs (Intel Xeon).", "r²SCAN single point, 3 runs (14 atoms): from 10 s to 16 s (both of those: 144 k-points, spin-polarised, light settings) on 16 vCPUs, summing to 40 s.", "r²SCAN relaxation, 2 runs (14 atoms, 5 steps): 13 s (144 k-points) and 23 s (400 k-points) on 16 vCPUs (AMD EPYC).", "r²SCAN single point with band energies (14 atoms, 180 k-points, bands at 153 k-points): 15 s on 16 vCPUs (AMD EPYC).", "r²SCAN single point with density of states (14 atoms, 72 k-points, 576-point k-mesh for the density of states): 12 s on 16 vCPUs (AMD EPYC).", "r²SCAN+SOC single point with density of states (14 atoms, 72 k-points, 576-point k-mesh for the density of states): 30 s on 16 vCPUs (AMD EPYC).", "Together these used 39 vCPU-minutes."]}}